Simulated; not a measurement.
{"formula": "LaAu3Zn", "space_group": "Pnma", "property": "orbital make-up of the electronic states", "method": {"name": "r²SCAN, with Löwdin's projections of the states", "program": "our DFT code", "known_error": "In our tests on 61 crystals, our DFT code and VASP agreed within 0.05 eV on a centre and 1 point on a share nine times in ten, but another choice of orbitals often changes a share by 10 to 60% of itself, and typically moves a centre by 0.1 eV, or by 0.3 for an early metal's d and 0.7 for a metal's p."}, "notes": ["Our DFT code projects the states on free atoms' orbitals, made orthogonal by Löwdin's method, and our own script averages over energy, so counts and shares are approximate.", "A shell's centre is the mean energy of the middle 80% of its filled states, over all its element's atoms, and its marks are the means around their 10% and 90% points. Its count includes its share of the bonds, so a formally empty shell has one too.", "In our tests against measurement (in arXiv:1505.05245 and arXiv:2007.11150), r²SCAN put the d states of Zn and Cd 1.6 to 3.2 eV too high.", "Energies are from the Fermi level, and states are counted down to −12 eV, or −17 for La 5d and Zn 3d. A shell may have gaps between its marks, so its centre is a mean and needn't be a level. Weight in a distant band can pull a mark far out, and the centre too.", "Densities of states are of both spins, and are converged to about 5%, except beside narrow peaks and in dips. Those at the Fermi level are averaged over about 0.1 eV, so beside a steep edge they take in its tail.", "The d shell of La is wide enough to take in part of the neighbours' states, so its weight in the filled states and at the Fermi level can be too high.", "The f shell of La is empty in the free atom, so its count is mixed in from other states, and its weight in the filled states and at the Fermi level depends much on the projection.", "These states are calculated without spin–orbit coupling, which would split Au 5d."], "caution": "Some of these results are doubtful; see the notes after them.", "structure": {"cell": {"a": 9.04, "b": 5.022, "c": 9.221}, "sites": [["La", "4c", 0.2366, 0.25, 0.0038], ["Au", "4c", 0.081, 0.25, 0.3817], ["Au", "4c", 0.3823, 0.25, 0.664], ["Au", "4c", 0.398, 0.25, 0.3491], ["Zn", "4c", 0.0938, 0.25, 0.6612]], "relaxed_in": "r²SCAN", "starting_structure": "a calculated one from the Alexandria database"}, "values": {"filled_shells": {"La 5d": {"electrons_per_atom": 2.4, "centre_eV": -3.01, "lower_mark_eV": -6.3, "upper_mark_eV": -0.3}, "La 4f": {"electrons_per_atom": 0.2, "centre_eV": -2.49, "lower_mark_eV": -5.5, "upper_mark_eV": -0.2}, "Au 5d": {"electrons_per_atom": 9.7, "centre_eV": -4.62, "lower_mark_eV": -6.0, "upper_mark_eV": -3.3}, "Zn 3d": {"electrons_per_atom": 10.0, "centre_eV": -7.57, "lower_mark_eV": -7.8, "upper_mark_eV": -6.8}}, "states_at_the_fermi_level_per_eV_per_atom": 0.44, "mean_states_per_eV_per_atom_in_ranges_from_the_fermi_level": {"−1.5 to 0 eV": 0.32, "−0.3 to 0 eV": 0.41, "0 to 0.3 eV": 0.5, "0 to 1.5 eV": 0.44}, "shares_at_the_fermi_level_percent": {"La 5d": 40, "Au 5d": 8, "La 4f": 5, "the rest": 47}, "states_at_the_fermi_level_per_eV_per_atom_of_its_element": {"La 5d": 0.88, "La 4f": 0.11, "Au 5d": 0.057, "Zn 3d": 0.006}}, "ground_state": {"method": "r²SCAN", "program": "our DFT code", "energy_above_hull_meV_per_atom": 55, "magnetic_order": "none"}, "notes_on_the_results": {"notes": ["Within 1.5 eV of the Fermi level the density of states, per eV and atom and averaged over about 0.1 eV, is highest (0.55) at +0.25 eV. Within 1.5 eV of the Fermi level it is lowest (0.23) at −1.35 eV.", "The rest of the states lies in shells that aren't named, such as most elements' outer s, or in no orbital, as between the atoms. At the Fermi level it is so large that the named shells are a poor description. Most metals' empty p shells aren't projected on, so their neighbours' counts and shares take in part of that weight."]}, "run_times": {"this_property": ["Our DFT code, r²SCAN single point with density of states (20 atoms, 112 k-points, 728-point k-mesh for the density of states): 3.5 min on 16 vCPUs (Intel Xeon)."]}}